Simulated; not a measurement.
{"formula": "CoGa", "space_group": "Pm-3m", "property": "dilute substitutional solute", "of": {"solute": "W"}, "method": {"name": "r²SCAN supercell, relaxed in a fixed cell and corrected for its strain", "program": "dft", "known_error": "In pure non-magnetic metals, plain r²SCAN missed 22 measured heats of solution by 0.13 eV on average and up to 0.5, 32 changes of volume by 0.6 Å³ and up to 3.8, with transition metals' the worst, and 18 bindings with a vacancy by 0.07 eV and up to 0.2, and all three heats at saturation were 0.3 to 0.7 eV too high; no compound was checked; no magnet was checked in this functional."}, "notes": ["One atom of W took the place of one of Ga or Co in an antiferromagnetic supercell of 64 atoms that repeats every 9.9 Å, and the atoms were relaxed in the fixed cell. Each of two unlike sites was calculated.", "The remaining notes are on the crystal's structure and ground state.", "r²SCAN can give a metal moments that are too large, or that the real one lacks, and can choose the wrong order."], "caution": "The crystal's structure or ground state is in some doubt; see the notes after the results.", "values": {"replaces": "Ga", "heat_of_solution_from_its_element_eV": 0.22, "chemical_potential_of_the_replaced_atom_for_that_heat_from_its_element_eV": -0.38, "heat_of_solution_at_saturation_eV": 0.22, "change_of_volume_Å3_per_solute_atom": 5.6}, "structure": {"cell": {"a": 2.856}, "sites": [["Co", "1a", 0, 0, 0], ["Ga", "1b", 0.5, 0.5, 0.5]], "relaxed_in": "r²SCAN", "starting_structure": "a measured one from the Crystallography Open Database"}, "ground_state": {"method": "r²SCAN", "program": "dft", "energy_above_hull_meV_per_atom": 0, "magnetic_order": "antiferromagnetic"}, "notes_on_the_results": {"notes": ["Its heat of solution on Ga is 0.22 eV, counted from bcc W (space group Im-3m). That is for the growth of the host that favours the solute most, with a chemical potential, counted from the element at 0 K, of −0.38 eV for Ga, in equilibrium with elemental Co. The heat would be 1.92 eV on Co, in the growth that favours each. So those differences needn't be site preferences. The W prefers the site of Ga to that of Co by 1.85 eV where the host is grown poorest in Ga, and the site of Ga to that of Co by 1.56 eV where it is poorest in Co. None of the compounds of W that were calculated would form first in that growth, so the heat at saturation is the same. The higher the heat at saturation, the less dissolves.", "With the W on Ga, relaxing moves the nearest atoms: 8 Co by under 0.01 Å; 6 Ga by 0.01 Å outwards. The W stays on the site, and as nearest neighbours has 8 Co at 2.47 Å and 6 Ga at 2.82 to 2.89 Å. By the cell's stress and the host's bulk modulus, each atom of W would swell the crystal by 5.6 Å³, or 48% of a mean atom's volume. For the fixed cell's strain, 0.02 eV has been taken off its energy there. The W has next to no moment.", "On Co the W would change the volume by +10.0 Å³, has a moment of 0.53 μB, and has 8 Ga at 2.57 Å and 6 Co at 2.69 to 2.92 Å.", "No site between the atoms was calculated. Each cell was relaxed again after the W had been pushed 0.3 Å off its place, so that no symmetry could hold it. That gained no more than 0.02 eV. A lower form may still have been missed. Zero-point motion and the entropy of vibrations are left out.", "The remaining notes are on the crystal's structure and ground state.", "In its magnetic order, a distortion strains the crystal by up to 1.9%, which is averaged out in the structure that is given."]}, "run_times": {"this_property": ["Choice of a supercell: 3 s on 16 vCPUs (Intel Xeon).", "r²SCAN single point (4 atoms, 3,072 k-points, spin-polarised): 13 s on 4 vCPUs (AMD EPYC).", "r²SCAN single point, 2 runs (4 atoms, 3,072 k-points, spin-polarised): 9 to 15 s each on 4 vCPUs (AMD EPYC).", "r²SCAN single point, 6 runs (64 atoms, spin-polarised): from 41 s (3×3×3 k-mesh) to 3.4 min (192 k-points) on 16 vCPUs (AMD EPYC), summing to 8.9 min.", "r²SCAN relaxation in a fixed cell, 6 runs (64 atoms, 3×3×3 k-mesh, spin-polarised): from 39 s (4 steps) to 5.4 min (6 steps) on 16 vCPUs (AMD EPYC), summing to 14 min.", "Together these used 6.3 vCPU-hours.", "Its runs, timed or not, include those on the perfect crystal, but not any shared ones behind its elements' energies and its competing phases."]}}